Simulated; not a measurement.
{"formula": "Sr2TiF7", "space_group": "P2_1/c", "property": "electric field gradients and quadrupole couplings", "method": {"name": "r²SCAN+U (U = 1.4 eV on Ti)", "program": "dft", "known_error": "In our tests on 74 crystals, none a known magnet or with a U, 83 quadrupole couplings lay typically 10% from the measured ones, but small ones can be far off, and in four salts with nearly degenerate d orbitals Fe's Mössbauer splittings were mostly 1.6 to 3 times too large."}, "notes": ["The gradients are for atoms at rest. Vzz is the tensor's principal value of largest size. A coupling is the size of eQVzz/h, for the isotope's tabulated quadrupole moment Q (Stone, IAEA, INDC(NDS)-0833, 2021). A site's number counts its element's sites in the structure's order.", "The gradients are those of the magnetic state, whose order, uneven filling of the orbitals or slight distortion can give a site a gradient or an asymmetry that the structure's symmetry forbids. Where it makes a site's atoms differ, the largest is given. An NQR line leaves out the hyperfine field of that order, which would split it.", "The remaining notes are on the crystal's structure and ground state.", "In our tests on five chlorides and bromides, the gap in r²SCAN with a U was up to 1.5 eV too narrow. We have tested no fluoride, whose gap may be several eV too narrow.", "r²SCAN+U can choose the wrong magnetic order, or give one to a crystal that really has none.", "A U can give moments to a compound with one d electron that really has none, as it does the metal SrVO₃, and VO₂, whose ions really pair."], "caution": "Some of these results are doubtful; see the notes after them.", "values": {"sites": {"Sr1": {"Vzz_1e21_V_per_m2": -4.06, "asymmetry": 0.6, "isotope": "87Sr", "quadrupole_coupling_size_MHz": 30.0, "highest_NQR_line_MHz": 4.84}, "Sr2": {"Vzz_1e21_V_per_m2": -4.39, "asymmetry": 0.37, "isotope": "87Sr", "quadrupole_coupling_size_MHz": 32.3, "highest_NQR_line_MHz": 5.33}, "Ti": {"Vzz_1e21_V_per_m2": 8.23, "asymmetry": 0.39, "Vzz_axis": "at 43° to its shortest bond (to F)", "isotope": "49Ti", "quadrupole_coupling_size_MHz": 49.1, "highest_NQR_line_MHz": 10.4}, "F1": {"Vzz_1e21_V_per_m2": 4.52, "asymmetry": 0.19}, "F2": {"Vzz_1e21_V_per_m2": 4.44, "asymmetry": 0.13}, "F3": {"Vzz_1e21_V_per_m2": 5.14, "asymmetry": 0.81}, "F4": {"Vzz_1e21_V_per_m2": 4.88, "asymmetry": 0.71}, "F5": {"Vzz_1e21_V_per_m2": -5.59, "asymmetry": 0.97}, "F6": {"Vzz_1e21_V_per_m2": 3.99, "asymmetry": 0.68}, "F7": {"Vzz_1e21_V_per_m2": 3.94, "asymmetry": 0.72}}}, "structure": {"cell": {"a": 5.4, "b": 12.13, "c": 8.18, "beta": 90.2}, "sites": [["Sr", "4e", 0.235, 0.0613, 0.3233], ["Sr", "4e", 0.2362, 0.721, 0.4464], ["Ti", "4e", 0.2818, 0.1245, 0.7865], ["F", "4e", 0.016, 0.2462, 0.305], ["F", "4e", 0.0171, 0.1042, 0.5932], ["F", "4e", 0.2026, 0.138, 0.023], ["F", "4e", 0.2098, 0.5372, 0.2815], ["F", "4e", 0.3863, 0.573, 0.6247], ["F", "4e", 0.4843, 0.2326, 0.2977], ["F", "4e", 0.4863, 0.1044, 0.5787]], "relaxed_in": "r²SCAN+U (U = 1.4 eV on Ti)", "starting_structure": "a guess, made by putting other elements into another crystal's structure, and relaxing or resizing it with learned potentials"}, "ground_state": {"method": "r²SCAN+U", "program": "dft", "energy_above_hull_meV_per_atom": 0, "magnetic_order": "ferromagnetic", "kind_of_order_is_decided_in_this_method": false}, "notes_on_the_results": {"notes": ["Where the asymmetry is near 1, Vzz's sign and axis say little.", "The remaining notes are on the crystal's structure and ground state.", "The magnetic order is undecided, since the lowest states are too close to rank with confidence.", "The electrons with a U may settle in several states, and this is the lowest that a search found in this cell."]}, "run_times": {"this_property": ["r²SCAN+U single point with electric field gradients (40 atoms, 84 k-points, spin-polarised): 73 s on 16 vCPUs (AMD EPYC)."]}}